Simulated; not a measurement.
{"formula": "Sr2PbUS6", "space_group": "R3", "property": "effective masses", "method": {"name": "r²SCAN+rVV10 without spin–orbit coupling or phonons, as the bare bands' conductivity masses, averaged over each edge's carriers at 300 K", "program": "The DFT code and BoltzTraP2 26.3.1"}, "notes": ["A carrier's mass is the harmonic mean over directions.", "The distance to the next band is the least at one k-point, among the states within 0.1 eV of the edge.", "A density-of-states mass gives the effective density of states at 300 K, and can lie under the conductivity mass where a band isn't parabolic.", "Values are capped at 50 mₑ. A heavier mass is only rough, and the interpolation's noise can make it far too light.", "In reality an actinide's 5f bands are much changed by spin–orbit coupling and by correlation, which are left out, so the figures for any edge that is made of them are only a rough guide.", "Coordinates of k are in the reciprocal axes of the conventional cell.", "The remaining notes are on the crystal's structure and ground state.", "Without spin–orbit coupling, the gap in r²SCAN+rVV10 of a compound of Pb, Bi or Po can be far wider than the real one, as it is in PbTe and Bi₂Te₃.", "With spin–orbit coupling a gap in r²SCAN+rVV10 is usually too narrow, so it needn't be nearer the real one than the gap without."], "caution": "Some of these results are doubtful; see the notes after them.", "values": {"electron_mass_mₑ": "over 50", "electron_masses_by_direction_mₑ": {"in the ab plane": "over 50", "along c": "over 50"}, "electron_density_of_states_mass_mₑ": 37, "effective_density_of_conduction_states_at_300_K_per_cm3": 5.7e+21, "conduction_bottom_at": "zone-boundary point k = (0.5, 0, 0.5)", "distance_to_the_next_conduction_band_eV": 0.26, "hole_mass_mₑ": 1.0, "hole_masses_by_direction_mₑ": {"in the ab plane": 1.2, "along c": 0.81}, "hole_density_of_states_mass_mₑ": 0.97, "effective_density_of_valence_states_at_300_K_per_cm3": 2.4e+19, "valence_top_at": "Γ", "distance_to_the_next_valence_band_eV": 0.82}, "structure": {"cell": {"a": 7.243, "c": 18.287}, "sites": [["Sr", "3a", 0, 0, 0], ["Sr", "3a", 0, 0, 0.4883], ["Pb", "3a", 0, 0, 0.2115], ["U", "3a", 0, 0, 0.702], ["S", "9b", 0.0128, 0.3998, 0.4435], ["S", "9b", 0.0694, 0.6946, 0.2826]], "relaxed_in": "r²SCAN+rVV10", "starting_structure": "a calculated one from the Alexandria database"}, "ground_state": {"method": "r²SCAN+rVV10", "program": "dft", "energy_above_hull_meV_per_atom": 85, "magnetic_order": "none"}, "notes_on_the_results": {"notes": ["Electrons, whose edge lies at the zone-boundary point k = (0.5, 0, 0.5): 680 mₑ in the ab plane and 1600 along c, with a harmonic mean of 840. Their density-of-states mass, with all bands and valleys, is 37.1 mₑ. At the edge's own wavevector, the next band lies 0.39 eV higher. Among the states within 0.1 eV of the edge, that vertical distance falls to about 0.26 eV.", "HSE06 puts the conduction bottom at zone-boundary point k = (0, 0.5, 1), so the electrons' masses may differ from these."], "on_the_method": {"known_error": "We have no test on bands as narrow as its electrons', whose masses depend strongly on the functional, and whose real carriers often hop as small polarons."}}, "run_times": {"this_property": ["r²SCAN+rVV10 single point with band energies, 5 runs (10 atoms, 98 k-points): from 11 s (bands at 40 k-points) to 29 s (bands at 320 k-points) on 16 vCPUs (Intel Xeon), summing to 97 s.", "BoltzTraP2, band interpolation and Boltzmann transport (10 atoms, 5 bands, 153 irreducible k-points): 4 s on 4 vCPUs (Intel Xeon).", "Together these used 26 vCPU-minutes."]}}